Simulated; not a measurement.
{"material": "amorphous SiO₂/largely crystalline HfO₂ with an oxide layer of 75% Th and 25% Mo", "family": "dipole layers between amorphous silica and largely crystalline hafnia", "design": {"dopant": "Mo", "codopant": "Th", "share": 75}, "added_cations_1e14_per_cm2": {"Mo": 1.81, "Th": 5.44}, "method": "Learned potentials made this structure. NEP89 quenched the two films, and PET-MAD relaxed them, and then, with every mass set to 25 u, melted the middle of the stack at 5000 K, held it at 3200 K for 4.5 ps, cooled it to 1400 K in 9 ps and then to 100 K, and relaxed it. r²SCAN at 500 eV (PAW, Γ point, dipole correction) then relaxed it for up to 12 steps, towards 0.12 eV/Å. Atoms tagged 0 stayed where the potentials put them, and those tagged 2 moved as one body. The undoped stacks' and crystalline oxides' values were calculated beforehand in the DFT code, with the same PAW files. A threshold shift is the vacuum step of a blank, which is the same stack with a layer of HfO₂, less this stack's.", "check_against_measurements": "This method missed its check: for six elements, differences between mean shifts were 0.32 V off, where 0.25 was allowed and predicting no change gives 0.44. That supports a large change's direction, and not its size. The other quantities are unchecked. No measured shift was compared for Mo. No measured shift was compared for Th.", "limits": "There is no silicon channel, gate metal or fixed charge, and the layer was put at the interface by hand. The potentials have no explicit long-range electrostatics. PET-MAD's energies favour large dipoles more than r²SCAN's do, so it probably exaggerates differences between layers. The slab's free faces can set its gap. The melt's height is fixed by an assumed volume for each oxide, which the added thickness mostly repeats.", "note": "This is one small glass. Its step scatters from glass to glass by 0.6 to 1.2 V, depending on the layer, so only the mean of many is a prediction. A state's shares are as the DFT code divides it among the atoms, and another division would give other shares.", "zero_of_the_shifts": "The blank only adds HfO₂ to HfO₂, which should shift nothing, yet its vacuum step lies 0.26 ± 0.05 V from that of the stack with no layer, for an unknown cause. So the zero of these shifts is unsure by about that much, and those from the blank were mostly more negative than the measured ones.", "threshold_shift_of_all_cells_V": {"mean": -0.302, "standard_error": 0.068, "cells": 125, "mean_from_the_stack_with_no_layer": -0.033}, "r2SCAN": {"vacuum_step_hafnia_less_silica_eV": -0.381, "slab_gap_eV": 2.248, "highest_filled_state_shares": {"O": 0.84, "Si": 0.0, "Hf": 0.02, "Th": 0.14, "Mo": 0.0}, "lowest_empty_state_shares": {"O": 0.4, "Si": 0.02, "Hf": 0.0, "Th": 0.01, "Mo": 0.57}, "threshold_shift_V": -1.622, "largest_force_left_eV_per_angstrom": 0.109, "dopants": {"Mo": {"effective_coordination_number": 3.8, "oxygen_bond_angstrom": 1.766, "share_of_its_oxygens_on_Si": 0.5, "share_of_its_oxygens_on_Hf": 0.0}, "Th": {"effective_coordination_number": 6.4, "oxygen_bond_angstrom": 2.371, "share_of_its_oxygens_on_Si": 0.24, "share_of_its_oxygens_on_Hf": 0.62}}, "Si_O_Si_bridges": 42, "oxygens_on_one_Si": 12, "O_O_bonds": 0}, "structure_from_the_learned_potentials": {"cell_angstrom": [10.5, 10.5, 31.0], "elements": "O O Si O Si Si Si O O O O Si O O O O O O O Si O Si O Si O Si Si O O Si O Si O O O O O Si O O Si O Si Si O O Si O O O O Si Si O O O Si O Si O O O O O O O O Si O Si Si O Hf O O Hf O Hf O O Hf O Hf O O O O O Hf Hf O O Hf O O O O Hf O O Hf O O O O O O O Hf Hf O O O O Hf O Hf O Hf Hf O O Hf Hf Hf O O Hf O O Hf O Hf O O O O Hf O Hf O O O O O Th Th O Mo O O O O O O Th O O O O O O Th O Mo Th O O Th O", "tags": "01110001101101101001010101101101101111000100010111111011000110001001110122111111122221211221121121211211112212212122222112221121222221112211212111111111111111111111111111", "positions_angstrom": [[1.367, 3.552, 9.326], [1.338, 5.893, 13.455], [6.925, 4.83, 9.818], [6.696, 5.493, 13.791], [2.68, 0.043, 7.53], [1.785, 3.06, 7.829], [7.221, 2.867, 6.214], [2.645, 3.896, 19.97], [8.943, 9.264, 11.277], [1.906, 1.447, 7.762], [6.33, 9.266, 11.593], [4.905, 8.776, 12.17], [5.672, 4.278, 8.917], [10.066, 7.807, 13.882], [5.199, 7.362, 12.892], [3.459, 10.0, 8.876], [4.307, 9.85, 13.169], [0.466, 3.497, 6.904], [2.461, 7.602, 8.856], [4.325, 3.306, 12.368], [6.526, 1.433, 5.813], [1.213, 4.781, 14.66], [8.234, 2.994, 7.566], [7.552, 9.972, 10.847], [9.153, 5.465, 6.836], [5.696, 5.884, 12.562], [9.778, 3.899, 12.807], [6.089, 9.77, 7.047], [1.207, 1.558, 11.36], [7.294, 9.952, 15.97], [8.081, 5.749, 9.155], [10.451, 8.775, 11.061], [0.273, 3.897, 11.519], [5.876, 3.805, 6.427], [8.348, 6.847, 15.594], [0.104, 7.196, 11.391], [6.359, 5.691, 11.098], [1.513, 3.096, 10.866], [10.291, 7.312, 8.15], [7.688, 7.738, 7.625], [4.943, 3.433, 7.738], [0.322, 3.526, 14.029], [8.811, 6.591, 7.957], [9.366, 3.856, 6.684], [3.839, 0.305, 6.383], [3.823, 8.449, 11.001], [5.399, 0.698, 6.779], [3.076, 3.229, 11.333], [9.331, 5.457, 12.941], [5.383, 3.914, 15.639], [5.989, 8.976, 15.679], [10.482, 6.607, 12.905], [7.36, 2.551, 11.595], [5.242, 8.067, 8.837], [7.692, 3.52, 10.361], [2.694, 4.385, 15.142], [3.756, 8.474, 9.408], [8.5, 3.417, 5.295], [6.584, 8.789, 8.214], [1.959, 0.631, 14.308], [4.44, 4.882, 12.682], [1.533, 9.385, 7.234], [3.312, 3.668, 7.527], [7.314, 9.8, 9.263], [7.642, 1.023, 11.235], [0.505, 9.265, 9.627], [5.182, 1.82, 7.97], [9.437, 8.1, 15.346], [8.428, 3.012, 12.746], [3.945, 3.37, 15.223], [1.046, 8.33, 8.413], [0.967, 9.434, 12.175], [8.349, 9.697, 24.171], [4.851, 0.633, 25.698], [0.866, 6.206, 18.631], [1.405, 0.208, 20.359], [10.071, 4.267, 20.056], [4.824, 0.194, 20.309], [1.773, 0.285, 18.224], [3.124, 1.398, 20.041], [10.074, 2.752, 21.553], [10.097, 5.565, 23.889], [1.345, 4.446, 24.175], [3.099, 0.309, 23.886], [3.098, 5.556, 23.88], [7.937, 4.031, 16.011], [10.099, 0.314, 23.878], [5.764, 2.717, 11.914], [1.301, 5.375, 20.507], [6.599, 7.032, 25.272], [1.347, 0.631, 25.699], [10.49, 9.182, 19.818], [2.698, 2.204, 18.146], [1.345, 3.073, 25.649], [2.939, 6.482, 20.351], [6.594, 6.703, 19.684], [4.844, 3.075, 25.653], [10.403, 4.776, 17.68], [3.097, 3.031, 23.693], [6.387, 1.435, 19.872], [6.587, 2.75, 21.553], [8.346, 5.885, 25.705], [1.317, 4.149, 22.124], [1.368, 1.649, 21.875], [8.281, 4.194, 21.99], [1.377, 9.455, 22.043], [10.098, 8.288, 23.692], [6.598, 8.286, 23.688], [8.17, 5.305, 20.097], [10.099, 7.035, 25.277], [4.848, 5.883, 25.694], [4.953, 6.932, 21.678], [10.099, 3.038, 23.691], [8.342, 1.683, 21.556], [3.099, 7.03, 25.268], [3.098, 8.282, 23.684], [10.1, 1.781, 25.273], [6.6, 0.314, 23.881], [6.599, 1.779, 25.276], [3.107, 2.773, 21.648], [8.341, 9.402, 21.97], [8.35, 0.632, 25.699], [1.348, 9.696, 24.17], [3.099, 1.78, 25.277], [10.072, 8.269, 21.614], [1.119, 3.216, 17.709], [8.348, 8.327, 25.645], [3.185, 7.991, 21.634], [4.848, 8.324, 25.642], [8.35, 3.073, 25.647], [4.848, 4.442, 24.174], [6.599, 5.561, 23.883], [8.349, 4.448, 24.177], [4.848, 1.607, 21.835], [3.565, 2.113, 16.226], [4.819, 9.431, 22.012], [1.351, 8.325, 25.643], [4.85, 9.696, 24.17], [6.358, 9.279, 19.956], [6.638, 7.987, 21.482], [1.35, 5.884, 25.7], [6.597, 0.897, 15.677], [6.593, 3.034, 23.696], [4.789, 4.137, 21.897], [3.106, 9.236, 20.004], [5.542, 8.337, 17.875], [8.429, 0.263, 19.563], [9.849, 0.837, 13.472], [0.908, 0.587, 12.931], [7.623, 9.645, 17.537], [8.552, 9.448, 15.098], [0.361, 5.398, 15.862], [6.683, 3.969, 19.877], [6.08, 6.09, 16.877], [3.303, 8.956, 16.39], [1.792, 8.409, 17.89], [3.861, 7.047, 18.159], [10.342, 1.426, 19.964], [8.304, 1.836, 18.061], [0.032, 8.27, 16.489], [1.036, 6.918, 21.754], [4.451, 3.341, 18.342], [4.224, 0.027, 15.242], [4.883, 0.219, 18.075], [7.107, 5.48, 15.603], [4.687, 5.3, 19.682], [3.985, 2.554, 13.774], [8.585, 5.327, 18.177], [6.329, 2.376, 17.543], [8.552, 6.94, 21.278]]}, "structure_after_r2SCAN": {"cell_angstrom": [10.5, 10.5, 31.0], "elements": "O O Si O Si Si Si O O O O Si O O O O O O O Si O Si O Si O Si Si O O Si O Si O O O O O Si O O Si O Si Si O O Si O O O O Si Si O O O Si O Si O O O O O O O O Si O Si Si O Hf O O Hf O Hf O O Hf O Hf O O O O O Hf Hf O O Hf O O O O Hf O O Hf O O O O O O O Hf Hf O O O O Hf O Hf O Hf Hf O O Hf Hf Hf O O Hf O O Hf O Hf O O O O Hf O Hf O O O O O Th Th O Mo O O O O O O Th O O O O O O Th O Mo Th O O Th O", "tags": "01110001101101101001010101101101101111000100010111111011000110001001110122111111122221211221121121211211112212212122222112221121222221112211212111111111111111111111111111", "positions_angstrom": [[1.367, 3.552, 9.326], [1.128, 6.084, 13.756], [6.914, 4.847, 9.832], [6.62, 5.458, 13.841], [2.68, 0.043, 7.53], [1.785, 3.06, 7.829], [7.221, 2.867, 6.214], [2.131, 4.156, 20.342], [8.911, 9.312, 11.261], [1.906, 1.447, 7.762], [6.257, 9.388, 11.604], [4.866, 8.822, 12.209], [5.672, 4.278, 8.917], [9.775, 7.98, 13.936], [5.255, 7.407, 12.883], [3.459, 10.0, 8.876], [4.211, 9.823, 13.249], [0.466, 3.497, 6.904], [2.461, 7.602, 8.856], [4.278, 3.367, 12.389], [6.526, 1.433, 5.813], [1.015, 4.832, 14.823], [8.234, 2.994, 7.566], [7.513, 10.019, 10.853], [9.153, 5.465, 6.836], [5.686, 5.906, 12.581], [9.749, 4.03, 12.771], [6.089, 9.77, 7.047], [1.056, 1.736, 11.485], [6.976, 9.992, 16.194], [8.081, 5.749, 9.155], [10.434, 8.845, 11.09], [0.29, 4.122, 11.506], [5.876, 3.805, 6.427], [8.175, 6.889, 15.666], [0.092, 7.298, 11.529], [6.367, 5.704, 11.115], [1.482, 3.21, 10.902], [10.291, 7.312, 8.15], [7.688, 7.738, 7.625], [4.943, 3.433, 7.738], [0.253, 3.598, 13.996], [8.811, 6.591, 7.957], [9.366, 3.856, 6.684], [3.839, 0.305, 6.383], [3.818, 8.47, 11.002], [5.399, 0.698, 6.779], [3.064, 3.269, 11.305], [9.231, 5.556, 12.956], [5.179, 3.915, 15.744], [5.736, 8.957, 15.823], [10.329, 6.756, 13.05], [7.33, 2.592, 11.606], [5.242, 8.067, 8.837], [7.657, 3.521, 10.34], [2.528, 4.452, 15.216], [3.756, 8.474, 9.408], [8.5, 3.417, 5.295], [6.584, 8.789, 8.214], [1.777, 0.65, 14.412], [4.387, 4.954, 12.646], [1.533, 9.385, 7.234], [3.312, 3.668, 7.527], [7.314, 9.8, 9.263], [7.622, 1.072, 11.22], [0.505, 9.265, 9.627], [5.182, 1.82, 7.97], [9.206, 8.192, 15.454], [8.441, 3.08, 12.698], [3.745, 3.396, 15.268], [1.046, 8.33, 8.413], [0.92, 9.586, 12.172], [7.702, 9.771, 24.358], [4.204, 0.707, 25.886], [0.313, 6.125, 18.718], [0.79, 0.287, 20.494], [9.495, 4.317, 20.231], [4.206, 0.295, 20.458], [1.232, 0.187, 18.367], [2.49, 1.532, 20.168], [9.489, 2.832, 21.751], [9.45, 5.639, 24.077], [0.698, 4.52, 24.362], [2.452, 0.383, 24.074], [2.451, 5.631, 24.068], [7.828, 4.095, 16.107], [9.452, 0.388, 24.066], [5.739, 2.771, 11.969], [0.678, 5.49, 20.688], [5.952, 7.107, 25.459], [0.7, 0.705, 25.887], [9.836, 9.27, 20.042], [2.308, 1.991, 18.14], [0.698, 3.148, 25.837], [2.202, 6.782, 20.329], [5.995, 6.75, 19.842], [4.197, 3.149, 25.841], [9.902, 4.621, 17.834], [2.45, 3.105, 23.88], [5.82, 1.491, 20.093], [5.98, 2.832, 21.75], [7.699, 5.959, 25.893], [0.634, 4.231, 22.315], [0.776, 1.712, 22.055], [7.644, 4.286, 22.153], [0.772, 9.543, 22.207], [9.451, 8.362, 23.88], [5.951, 8.36, 23.876], [7.582, 5.352, 20.234], [9.452, 7.109, 25.465], [4.201, 5.958, 25.882], [4.276, 7.006, 21.803], [9.452, 3.112, 23.879], [7.743, 1.768, 21.782], [2.452, 7.104, 25.455], [2.451, 8.357, 23.872], [9.453, 1.856, 25.46], [5.953, 0.388, 24.069], [5.952, 1.854, 25.464], [2.482, 2.845, 21.847], [7.682, 9.455, 22.137], [7.703, 0.706, 25.886], [0.701, 9.771, 24.358], [2.452, 1.854, 25.465], [9.444, 8.325, 21.813], [0.722, 3.114, 17.944], [7.701, 8.401, 25.832], [2.529, 8.11, 21.799], [4.201, 8.399, 25.83], [7.703, 3.147, 25.834], [4.201, 4.516, 24.362], [5.952, 5.635, 24.07], [7.702, 4.523, 24.364], [4.21, 1.673, 21.995], [3.301, 2.125, 16.217], [4.217, 9.505, 22.182], [0.704, 8.399, 25.831], [4.203, 9.77, 24.358], [5.703, 9.325, 20.075], [5.988, 8.071, 21.649], [0.704, 5.958, 25.888], [6.208, 0.9, 15.906], [5.946, 3.109, 23.883], [4.211, 4.202, 22.128], [2.543, 9.365, 20.177], [5.22, 8.207, 17.986], [7.847, 0.34, 19.817], [9.678, 0.818, 13.525], [0.759, 0.691, 13.01], [7.196, 9.663, 17.775], [8.298, 9.547, 15.374], [0.089, 5.213, 16.055], [6.062, 4.038, 20.032], [5.837, 6.148, 16.854], [3.108, 8.975, 16.694], [1.477, 8.296, 18.133], [3.528, 6.942, 18.275], [9.738, 1.505, 20.166], [7.746, 1.934, 18.313], [-0.149, 8.257, 16.553], [0.427, 6.991, 21.982], [3.824, 3.413, 18.508], [3.966, -0.037, 15.375], [4.225, 0.565, 18.229], [6.956, 5.507, 15.674], [4.035, 5.364, 19.949], [3.847, 2.652, 13.782], [8.09, 5.349, 18.338], [5.771, 2.508, 17.803], [7.958, 7.012, 21.394]]}, "run_times": ["melt and quench of 2 cells with the learned potential PET-MAD, 64 runs (170 atoms): 2,316 to 6,025 s each on 4 vCPUs (AMD EPYC, Intel Xeon).", "r²SCAN relaxation, 127 runs (170 atoms): 137 to 1,621 s each on 16 vCPUs (AMD EPYC, Intel Xeon).", "HSE06 single point, 4 runs (170 atoms): 528 to 2,302 s each on 16 vCPUs (AMD EPYC, Intel Xeon)."]}